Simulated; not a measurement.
{"property": "hyperfine couplings of a paramagnetic defect, as ESR and ENDOR would see them", "host": "β-Ga₂O₃", "formula": "Ga2O3", "defect": "C on a site of O next to Ge on a site of Ga", "symbol": "C_O–Ge_Ga", "charge": 0, "spin_S": "1/2", "lies_on": "site 1 of Ga's 2 kinds (4 O at a mean 1.84 Å in the crystal) and site 3 of O's 3 kinds (3 Ga at a mean 1.87 Å in the crystal)", "method": "Every coupling is calculated by DFT, and not measured, in the plane-wave PAW program VASP 6.6.1 (a patched build), with the tensors as in Szász, Hornos, Marsman and Gali (Phys. Rev. B 88, 075202). Each is under its method's name: the screened hybrid HSE06; DD-PBE0, an unscreened hybrid with a share of 1/ε∞ = 0.265 of exact exchange (with ε∞ from r²SCAN in our DFT code); the meta-GGA r²SCAN; or the GGA PBEsol. With less exact exchange a trapped carrier tends to spread further. The cell has 170 sites, on r²SCAN's lattice from our DFT code, with the Γ point alone, a cutoff of 405 eV and the PAW files C, Ga_d_GW, Ge_d_GW and O. The starting structure and the spin came from an earlier search over sites, shapes and spins, in r²SCAN and HSE06 in our DFT code. HSE06 relaxed it at that spin, aiming at forces under 0.05 eV/Å. Each method was then made self-consistent at that one structure and spin, from HSE06's orbitals. The contact term includes VASP's perturbative term for the core's polarisation at C and O, which VASP finds with a GGA's potential in every method. It leaves out the frozen core's polarisation at Ga and Ge. The calculation is scalar-relativistic, with no spin–orbit coupling, and so has no g shift and no orbital term. It has no vibrations either. Nuclear spins, moments and abundances are from EasySpin's table, after Stone (IAEA INDC(NDS)-0658 and 0650).", "lab_check": "For nuclei other than transition-metal guests' own, the method passed its check against 73 measured couplings of 45 centres: HSE06's median error in a coupling's size was 7%, with 65 within 30%. DD-PBE0's was 7%, r²SCAN's 10% and PBEsol's 19%. HSE06's median error in 16 measured quadrupole couplings' sizes was 8%, and 58 of 71 centres had the point group of their source's model. Signs weren't checked, and many of the measured values were read from abstracts or from others' tables. Another 8 measured centres have no finished calculation.", "known_error": "In tests in HSE06 on a few centres, the largest coupling of the atom with the most spin changed by up to 7% in a cell twice as large (5 centres, in SiC, AlN, Si₃N₄ and HfO₂), by up to 3% with a higher cutoff and finer grids (9 centres), and by under 1% when relaxed further (10). In the first two of those tests, weaker couplings changed by up to 11% and 6%. All of those were at the Γ point. For five more centres in smaller cells of InGaZnO₄, In₂O₃ and ZnO, three of them at a mean-value point, the higher cutoff and finer grids changed none by over 4%. In narrower gaps the spin reaches further, and the errors are larger: for Se⁺ in Si, in PBEsol, 512 sites on a mesh changed the nearest Si's coupling by about 20%, and a weaker one by over a factor of two. Each PAW file was tested on a few small radicals or free ions, against all-electron X2C in PySCF in the same functional, with the coupling's operator by our own code. Each isotope below has VASP's error in a for the worst test with s-like spin, and for the worst with pure p or d spin, whose a comes from polarisation alone, where there was such a test. Those errors are percentages of the all-electron HSE06 value, and a positive one lies on the side away from zero. With p or d spin, much of r²SCAN's and PBEsol's difference from HSE06 in a is this error in the core's treatment, so b and the atoms' spins compare the functionals more fairly. The field gradients weren't tested in that way. Quadrupole couplings of B, Zn, Ga, Ge and In may be somewhat off. Searching 61 defects again, with three times the random moves, found a lower state at 7 of their 183 stable charges (4%).", "definitions": "Couplings are for H = S·A·I, with the state's whole spin S, and include the sign of the isotope's magnetic moment. The isotropic part a is the contact term. The axial part b is half of the dipolar principal value of largest size, so an axial tensor has a + 2b along its axis and a − b across it. At g = 2, 28.0 MHz splits a line by 1 mT. Vzz is the electric field gradient's principal value of largest size, and η is |Vxx − Vyy|/|Vzz|. In the methods other than HSE06, b and Vzz are from the principal values whose axes lie nearest to HSE06's. An atom's spin is the net spin, in electrons, of all the space that is nearer to it than to any other atom, so a vacancy's is shared among its neighbours. The parts by angular momentum are those within its PAW sphere, which misses much of a diffuse orbital and can take in some of a neighbour's. Places are in Å from the defect's middle. They and the axes are in the Cartesian frame of the primitive cell below. A small v is a vacancy.", "structure_in_HSE06": {"in_words": "One C lies on a 3-fold site of O, with 1 Ge at 1.83 Å and 2 Ga at 1.89 to 1.93 Å. One Ge lies on a 4-fold site of Ga, with 3 O at 1.79 to 1.81 Å and 1 C at 1.83 Å. Those two atoms are 1.83 Å apart.", "atoms_as_element_x_y_z_spin": ["C 0.50 0.75 0.16 0.81", "Ge -0.50 -0.75 -0.16 0.02", "O 0.41 -2.27 0.09 0.00", "O -1.02 -0.79 -1.87 0.02", "O -1.85 -0.81 1.05 0.01", "Ga -0.53 2.31 -0.16 0.01", "Ga 2.42 0.77 0.41 0.00"]}, "spin_on_all_atoms_by_element": {"HSE06": {"C": 0.81, "Ga": 0.01, "Ge": 0.02, "O": 0.16}, "DD-PBE0": {"C": 0.81, "Ga": 0.01, "Ge": 0.02, "O": 0.16}, "r²SCAN": {"C": 0.81, "Ga": 0.0, "Ge": 0.02, "O": 0.17}, "PBEsol": {"C": 0.76, "Ga": 0.01, "Ge": 0.02, "O": 0.2}}, "isotopes": {"¹³C": {"I": "1/2", "γ/2π_MHz/T": 10.708, "natural_abundance_percent": 1.07, "tests_on_radicals": {"with s-like spin": {"all_electron_a_in_HSE06_MHz": 288, "VASP's_error_percent": {"HSE06": 1, "r²SCAN": 9, "PBEsol": 5}}, "with pure p spin": {"all_electron_a_in_HSE06_MHz": 83.2, "VASP's_error_percent": {"HSE06": 5, "r²SCAN": 40, "PBEsol": 19}}, "VASP's_error_in_b_in_HSE06_percent": 3}}, "⁷³Ge": {"I": "9/2", "γ/2π_MHz/T": -1.49, "Q_barn": -0.19, "natural_abundance_percent": 7.73, "tests_on_radicals": {"with s-like spin": {"all_electron_a_in_HSE06_MHz": -209, "VASP's_error_percent": {"HSE06": -3, "r²SCAN": -4, "PBEsol": 0}}, "with pure p spin": {"all_electron_a_in_HSE06_MHz": -60.2, "VASP's_error_percent": {"HSE06": -12, "r²SCAN": -18, "PBEsol": 1}}, "VASP's_error_in_b_in_HSE06_percent": -1}}, "⁶⁹Ga": {"I": "3/2", "γ/2π_MHz/T": 10.248, "Q_barn": 0.171, "natural_abundance_percent": 60.108, "tests_on_radicals": {"with s-like spin": {"all_electron_a_in_HSE06_MHz": 1783, "VASP's_error_percent": {"HSE06": -1, "r²SCAN": -3, "PBEsol": 0}}, "with pure p spin": {"all_electron_a_in_HSE06_MHz": -310, "VASP's_error_percent": {"HSE06": 22, "r²SCAN": 31, "PBEsol": 5}}, "VASP's_error_in_b_in_HSE06_percent": -2}}, "¹⁷O": {"I": "5/2", "γ/2π_MHz/T": -5.774, "Q_barn": -0.0256, "natural_abundance_percent": 0.038, "tests_on_radicals": {"with s-like spin": {"all_electron_a_in_HSE06_MHz": -275, "VASP's_error_percent": {"HSE06": 3, "r²SCAN": 15, "PBEsol": 6}}, "with pure p spin": {"all_electron_a_in_HSE06_MHz": -58.8, "VASP's_error_percent": {"HSE06": 5, "r²SCAN": 69, "PBEsol": 19}}, "VASP's_error_in_b_in_HSE06_percent": 2}}}, "about_the_shells": "No symmetry was imposed on the runs. The approximate point group has those of the crystal's operations that keep the nearby atoms within 0.07 Å (0.2 Å in a flexible network, if its bonds match), and the main spins and their couplings within 15%, in HSE06 or on a mesh if one was run. Spins and tensors are averaged over it, since the supercell and its k-point often have less symmetry than the defect. Where they split like nuclei by more than that, the group found is too low. A shell is the nuclei of one element that lie about as far from the defect's middle and whose principal values match within about 5% of the largest, by symmetry or by chance. Its values are their mean, and its place, neighbours and axis are those of one of them. Only the defect's own atoms, those with the most spin and the most strongly coupled are given, and none that lies nearly as close to the defect's image in the next cell. The values are for one frozen structure, whose spin can be gathered on fewer atoms than ESR finds. A real centre that hops or tunnels between like distortions shows their average, and one on another of the host's sites may differ.", "approximate_point_group": "C1", "shells": [{"nucleus": "¹³C", "count": 1, "role": "the defect's own and the one with the most spin in HSE06", "place_Å": "0.50 0.75 0.16", "neighbours": "1 Ge at 1.83 Å and 2 Ga at 1.89 to 1.93 Å", "spin_on_each_atom": {"HSE06": 0.81, "DD-PBE0": 0.812, "r²SCAN": 0.811, "PBEsol": 0.757}, "spin_in_its_sphere_in_HSE06": {"s": 0.026, "p": 0.4}, "isotropic_a_MHz": {"HSE06": 87.1, "DD-PBE0": 88.0, "r²SCAN": 158, "PBEsol": 74.2}, "core's_part_of_a_in_HSE06_MHz": -82.6, "axial_b_MHz": {"HSE06": 71.1, "DD-PBE0": 71.2, "r²SCAN": 72.7, "PBEsol": 66.7}, "principal_values_in_HSE06_MHz": [229, 16.2, 15.7], "axis_of_b_in_HSE06": "-0.22 0.00 0.98"}, {"nucleus": "⁷³Ge", "count": 1, "role": "the defect's own", "place_Å": "-0.50 -0.75 -0.16", "from_the_nearest_atom_with_the_most_spin_Å": 1.83, "neighbours": "3 O at 1.79 to 1.81 Å and 1 C at 1.83 Å", "spin_on_each_atom": {"HSE06": 0.022, "DD-PBE0": 0.021, "r²SCAN": 0.018, "PBEsol": 0.023}, "spin_in_its_sphere_in_HSE06": {"s": -0.008, "p": -0.001, "d": 0.014}, "isotropic_a_MHz": {"HSE06": 29.6, "DD-PBE0": 29.9, "r²SCAN": 28.2, "PBEsol": 27.1}, "axial_b_MHz": {"HSE06": -1.36, "DD-PBE0": -1.36, "r²SCAN": -1.4, "PBEsol": -1.41}, "principal_values_in_HSE06_MHz": [31.2, 30.7, 26.9], "axis_of_b_in_HSE06": "-0.29 -0.13 0.95", "quadrupole_coupling_eQVzz/h_MHz": {"HSE06": 65.1, "DD-PBE0": 65.5, "r²SCAN": 63.1, "PBEsol": 59.7}, "η_in_HSE06": 0.32}, {"nucleus": "⁶⁹Ga", "count": 1, "place_Å": "2.42 0.77 0.41", "from_the_nearest_atom_with_the_most_spin_Å": 1.93, "neighbours": "1 C at 1.93 Å and 5 O at 1.97 to 2.20 Å", "spin_on_each_atom": {"HSE06": 0.002, "DD-PBE0": 0.001, "r²SCAN": -0.001, "PBEsol": 0.004}, "spin_in_its_sphere_in_HSE06": {"s": -0.01, "p": -0.004, "d": 0.007}, "isotropic_a_MHz": {"HSE06": -192, "DD-PBE0": -193, "r²SCAN": -205, "PBEsol": -171}, "axial_b_MHz": {"HSE06": 4.68, "DD-PBE0": 4.71, "r²SCAN": 4.84, "PBEsol": 4.3}, "principal_values_in_HSE06_MHz": [-197, -195, -182], "axis_of_b_in_HSE06": "0.21 0.00 0.98", "quadrupole_coupling_eQVzz/h_MHz": {"HSE06": -53.1, "DD-PBE0": -53.5, "r²SCAN": -51.9, "PBEsol": -50.0}, "η_in_HSE06": 0.38}, {"nucleus": "⁶⁹Ga", "count": 1, "place_Å": "-0.53 2.31 -0.16", "from_the_nearest_atom_with_the_most_spin_Å": 1.89, "neighbours": "3 O at 1.85 to 1.90 Å and 1 C at 1.89 Å", "spin_on_each_atom": {"HSE06": 0.009, "DD-PBE0": 0.009, "r²SCAN": 0.006, "PBEsol": 0.011}, "spin_in_its_sphere_in_HSE06": {"s": -0.009, "p": -0.004, "d": 0.013}, "isotropic_a_MHz": {"HSE06": -170, "DD-PBE0": -171, "r²SCAN": -181, "PBEsol": -154}, "axial_b_MHz": {"HSE06": 5.43, "DD-PBE0": 5.44, "r²SCAN": 5.74, "PBEsol": 5.3}, "principal_values_in_HSE06_MHz": [-177, -173, -159], "axis_of_b_in_HSE06": "-0.29 0.11 0.95", "quadrupole_coupling_eQVzz/h_MHz": {"HSE06": -38.2, "DD-PBE0": -38.5, "r²SCAN": -37.4, "PBEsol": -35.8}, "η_in_HSE06": 0.46}, {"nucleus": "¹⁷O", "count": 1, "place_Å": "-0.11 0.78 2.83", "from_the_nearest_atom_with_the_most_spin_Å": 2.75, "neighbours": "3 Ga at 1.85 to 1.94 Å", "spin_on_each_atom": {"HSE06": 0.05, "DD-PBE0": 0.05, "r²SCAN": 0.053, "PBEsol": 0.063}, "spin_in_its_sphere_in_HSE06": {"s": 0.003, "p": 0.035}, "isotropic_a_MHz": {"HSE06": -28.7, "DD-PBE0": -28.8, "r²SCAN": -31.0, "PBEsol": -27.9}, "core's_part_of_a_in_HSE06_MHz": 5.9, "axial_b_MHz": {"HSE06": -7.54, "DD-PBE0": -7.49, "r²SCAN": -8.32, "PBEsol": -9.29}, "principal_values_in_HSE06_MHz": [-43.8, -21.2, -21.1], "axis_of_b_in_HSE06": "-0.24 0.03 0.97", "quadrupole_coupling_eQVzz/h_MHz": {"HSE06": 6.41, "DD-PBE0": 6.41, "r²SCAN": 6.23, "PBEsol": 6.1}, "η_in_HSE06": 0.09}, {"nucleus": "¹⁷O", "count": 1, "place_Å": "1.26 0.77 -2.71", "from_the_nearest_atom_with_the_most_spin_Å": 2.96, "neighbours": "3 Ga at 1.85 to 1.94 Å", "spin_on_each_atom": {"HSE06": 0.031, "DD-PBE0": 0.031, "r²SCAN": 0.033, "PBEsol": 0.038}, "spin_in_its_sphere_in_HSE06": {"s": 0.001, "p": 0.021}, "isotropic_a_MHz": {"HSE06": -11.4, "DD-PBE0": -11.5, "r²SCAN": -12.5, "PBEsol": -9.8}, "core's_part_of_a_in_HSE06_MHz": 3.58, "axial_b_MHz": {"HSE06": -4.59, "DD-PBE0": -4.58, "r²SCAN": -5.19, "PBEsol": -5.53}, "principal_values_in_HSE06_MHz": [-20.6, -6.86, -6.83], "axis_of_b_in_HSE06": "-0.23 -0.02 0.97", "quadrupole_coupling_eQVzz/h_MHz": {"HSE06": 6.63, "DD-PBE0": 6.62, "r²SCAN": 6.46, "PBEsol": 6.44}, "η_in_HSE06": 0.09}, {"nucleus": "¹⁷O", "count": 1, "place_Å": "-1.02 -0.79 -1.87", "from_the_nearest_atom_with_the_most_spin_Å": 2.97, "neighbours": "1 Ge at 1.79 Å and 2 Ga at 1.98 to 2.03 Å", "spin_on_each_atom": {"HSE06": 0.018, "DD-PBE0": 0.018, "r²SCAN": 0.019, "PBEsol": 0.02}, "spin_in_its_sphere_in_HSE06": {"s": 0.001, "p": 0.014}, "isotropic_a_MHz": {"HSE06": -8.06, "DD-PBE0": -8.09, "r²SCAN": -8.49, "PBEsol": -7.22}, "core's_part_of_a_in_HSE06_MHz": 2.39, "axial_b_MHz": {"HSE06": -3.3, "DD-PBE0": -3.29, "r²SCAN": -3.5, "PBEsol": -3.49}, "principal_values_in_HSE06_MHz": [-14.7, -4.86, -4.65], "axis_of_b_in_HSE06": "0.70 0.42 0.57", "quadrupole_coupling_eQVzz/h_MHz": {"HSE06": 5.55, "DD-PBE0": 5.54, "r²SCAN": 5.39, "PBEsol": 5.41}, "η_in_HSE06": 0.9}, {"nucleus": "¹⁷O", "count": 1, "place_Å": "-1.85 -0.81 1.05", "from_the_nearest_atom_with_the_most_spin_Å": 2.96, "neighbours": "1 Ge at 1.81 Å and 3 Ga at 2.03 to 2.22 Å", "spin_on_each_atom": {"HSE06": 0.01, "DD-PBE0": 0.01, "r²SCAN": 0.01, "PBEsol": 0.011}, "spin_in_its_sphere_in_HSE06": {"s": 0.001, "p": 0.007}, "isotropic_a_MHz": {"HSE06": -6.5, "DD-PBE0": -6.47, "r²SCAN": -6.86, "PBEsol": -6.72}, "core's_part_of_a_in_HSE06_MHz": 1.19, "axial_b_MHz": {"HSE06": -1.94, "DD-PBE0": -1.94, "r²SCAN": -2.02, "PBEsol": -1.99}, "principal_values_in_HSE06_MHz": [-10.4, -4.66, -4.47], "axis_of_b_in_HSE06": "0.88 0.46 -0.13", "quadrupole_coupling_eQVzz/h_MHz": {"HSE06": -4.48, "DD-PBE0": -4.48, "r²SCAN": -4.31, "PBEsol": -4.22}, "η_in_HSE06": 0.23}], "agreement_between_methods": {"about": "Each is against HSE06. The overlap is 1 − Σ|s − s′|/Σ(|s| + |s′|) over all atoms, and is 1 where their spins are the same. The counts and the mean are over the shells above that have a principal value of 5 MHz or more in HSE06, and the mean is of the changes' sizes, in the principal value whose axis lies nearest to that of HSE06's largest. DD-PBE0 has nearly HSE06's share of exact exchange in this host, so their agreement is little test.", "DD-PBE0": {"overlap_of_the_atoms'_spins": 1.0, "shells_with_the_same_sign_of_a": "8 of 8", "same_strongest_shell": true, "mean_change_in_the_largest_principal_value_percent": 0}, "r²SCAN": {"overlap_of_the_atoms'_spins": 0.99, "shells_with_the_same_sign_of_a": "8 of 8", "same_strongest_shell": true, "mean_change_in_the_largest_principal_value_percent": 10}, "PBEsol": {"overlap_of_the_atoms'_spins": 0.95, "shells_with_the_same_sign_of_a": "8 of 8", "same_strongest_shell": true, "mean_change_in_the_largest_principal_value_percent": 6}}, "host_crystal": {"space_group": "C2/m", "primitive_cell_Å": ["0.0000 3.0398 0.0000", "-1.3888 0.0000 5.6410", "6.1283 -1.5199 0.0022"], "supercell_matrix": [[-2, -2, -1], [-4, 1, 0], [1, -1, -2]], "nearest_image_Å": 12.6}, "run_times": ["a rough start in PBEsol or PBEsol+U, an HSE06 relaxation, and the couplings in HSE06 and then in the three other methods, in VASP (170 atoms): 6,790 s on 32 vCPUs (AMD EPYC)."]}